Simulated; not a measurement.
{"defect": "interstitial C", "place": "5.4 Å into the 4H-SiC from interface 2, the C face, (000-1), of 4H-SiC under Al₂O₃", "stack": "Al₂O₃ on 4H-SiC(0001)", "series": ["interstitial C in a stack of Al₂O₃ on 4H-SiC(0001), by its depth at interface 2, the C face, (000-1), of 4H-SiC under Al₂O₃"], "model": "The clean cell has 285 atoms and is 11.1 × 11.1 Å in the plane. It repeats 12 Å of 4H-SiC and 12 Å of amorphous Al₂O₃, with no vacuum. The cell is a periodic stack of 12 Å of 4H-SiC(0001), at its own r²SCAN lattice in the plane, and 12 Å of amorphous Al₂O₃, of about 3.1 g/cm³. The channel's two faces have 13 Si–O, 7 C–Al, 6 C–O, 2 C–H and 2 Si–H bonds. The film has just enough oxygen to close every shell. The learned potentials NEP89 and PET-MAD melted the film and cooled it over about 90 ps, with restraints that kept the faces' chosen bonds, the layers and a small dipole, and kept it from crystallising. It was chosen from several such quenches for a clean gap and a weak field in the channel, in r²SCAN. r²SCAN made and undid 12 defects in it, to let it settle, and relaxed its atoms and its period. A real interface has many local structures, and this is only one model. The disorder of so small a cell leaves a built-in field of about 0.9 V/nm in the film, in HSE06, which shifts its levels with depth.", "method": "Plane-wave PAW DFT in our DFT code, with waves that fade out about a cutoff of 510 eV and end at 561, the one k-point (¼, ¼, ¼) and 0.01 eV of Gaussian smearing. The meta-GGA r²SCAN and the screened hybrid HSE06 each relaxed all the atoms, at a fixed lattice. The learned potential PET-MAD, which knows no charge, relaxed 85 starts near this site and proposed 32 forms. Rough neutral single points, and then the relaxed states' orbitals, suggested which charges could be stable with the Fermi level between about -0.2 and 3.1 eV on HSE06's scale below. No charge past ±4 was tried, nor past ±2 in a cell that differs from the clean one only by an O atom or an added H. r²SCAN relaxed the likeliest forms, and some that were built by rule, with the charge +4, +3, +2, +1, 0, −1 or −2. In each charge that it held, it also relaxed any new form among the lowest two that another learned potential found from those forms and 32 or more distortions. That search had two rounds, whose starts and forms are counted together, repeats included. The second had more and other distortions, and handed up to twice as many forms to r²SCAN. HSE06 relaxed the lowest of them and further starts, with the charge +2, +1, 0, −1 or −2. Each charge's lowest state was then solved again, in every functional, with a free spin and a search for lower electronic states. A charge counts only if it stays at the defect. Its periodic images are removed by this study's own solution of Komsa and Pasquarello's model, with a Gaussian charge and a fitted dipole between layers of calculated permittivity, lined up at the far atoms. As a check, HSE06 relaxed each state again in a cell of twice the area, without that search. A layer's band edges are calculated apart, in the same functional on a k-mesh, and lined up by the potential at its inner atoms. They are the bulk material's, and lack a thin layer's confinement, though a monolayer's are those of the lone sheet. A crystal's have r²SCAN's shift from spin–orbit coupling, which nothing else has, and a glass's lie in the tails of its bands. No energy has vibrations or temperature.", "known_errors": "Against 10 measured levels of dangling bonds at Si and SiC under SiO₂, HSE06 was 0.58 eV off on average (28% of the gap). That failed our check, as it did no better between like cases than predicting no change. On Si its +1/0 levels were on average 0.31 eV too low (28%), and its 0/−1 levels 0.13 eV too high (12%). On SiC those of a C adatom over a second-layer C, which may not be the measured centre, were 2.01 eV too high (62%). On the hollow site, which was tried afterwards, its +1/0 level was 0.43 eV too low (13%), and its 0/−1 level 0.92 eV too high (28%). Against 46 measured levels of main-group defects in bulk crystals, placed in the middle of such stacks' channels, HSE06 gave a value for 43, and was 0.13 eV off on average (7% of the gap). That missed our marks, but beat predicting no change between like cases. Against 24 measured levels of transition metals placed likewise, HSE06 was 0.18 eV off on average (13% of the gap). That passed our check. Against 9 measured levels in insulators, which are less surely assigned, HSE06 gave a value for 7, and was 0.54 eV off on average (8% of the insulator's calculated gap), mostly too low. That missed our marks, but beat predicting no change between like cases. Against 36 measured valence offsets at insulators, HSE06 was 0.73 eV off on average (36% of their size), mostly too low. That missed our marks, but beat predicting no change between like cases. HSE06's isotropic hyperfine couplings were a median of 22% from 9 measured ones. That missed our marks, but beat predicting no change between like cases. This stack's HSE06 barrier for holes from 4H-SiC into amorphous Al₂O₃, at its (0001) face, is 0.25 eV (14%) under one laboratory's measurement. This stack's HSE06 barrier for electrons from 4H-SiC into amorphous Al₂O₃, at its (0001) face, is 0.89 eV (57%) under one laboratory's measurement. A 4×4 k-mesh moved r²SCAN's formation energies of seven defects by up to 0.03 eV (about 1%) in a stack on Si that is 12 Å wide, and a Si vacancy's by 0.18 eV (about 5%) in one of 11 Å. The search for forms had one round unless the method says two, and it can miss a lower one, above all in a glass. After one round, a harder search put some charge over 0.1 eV lower in r²SCAN in 18 of 70 random defects, by 0.55 eV on average (19% of those formation energies) and up to 1.3. After two, a third round did so in 8 of 50 others, by 0.47 eV on average (23% of those formation energies) and up to 1.0. A state with fewer than two unpaired electrons had our DFT code's light search for lower electronic states, and its standard one lowered none of 180 such states. In 139 defects, VASP's r²SCAN levels on the same structures differed by 0.02 eV on average (0.8% of the first layer's HSE06 gap).", "notes": ["In HSE06's charge −2 the added atom has displaced one of the stack's own, which leaves C69 as the interstitial. ", "In charge +2 it lies 3.7 Å into the 4H-SiC from interface 2, the C face, (000-1), of 4H-SiC under Al₂O₃.", "In charge −1 it lies 5.9 Å into the 4H-SiC from interface 1, the Si face, (0001), of 4H-SiC under Al₂O₃.", "In charge −2 it lies 4.1 Å into the 4H-SiC from interface 2, the C face, (000-1), of 4H-SiC under Al₂O₃.", "In HSE06 the conduction band of amorphous Al₂O₃ reaches into the gap of 4H-SiC, to 2.88 eV, so a level or a Fermi level over that lies in that band."], "conventions": "Edges, levels and orbitals count from each functional's own valence edge of 4H-SiC, where that layer comes nearest to the defect. A formation energy has the Fermi level there, and exchanges atoms with graphite. A solid element has its r²SCAN structure, a dense k-mesh, and no spin unless it's Cr, Mn, Fe, Co or Ni. Atoms keep their numbers in the clean stack. The near atoms' places count from the defect's centre, with z across the layers. Each is at its periodic image nearest that, so a bond may cross the cell's edge. An IAO charge is an atom's charge in our DFT code's intrinsic atomic orbitals. A distortion includes any shift of whole layers against each other, which so small a cell can exaggerate.", "band_edges_eV": {"HSE06": {"4H-SiC": {"valence": 0.0, "conduction": 3.13}, "amorphous Al₂O₃": {"valence": -2.56, "conduction": 2.88}}, "HISS": {"4H-SiC": {"valence": 0.0, "conduction": 3.67}, "amorphous Al₂O₃": {"valence": -2.89, "conduction": 3.62}}, "TASK": {"4H-SiC": {"valence": 0.0, "conduction": 2.96}, "amorphous Al₂O₃": {"valence": -2.38, "conduction": 3.74}}, "r²SCAN": {"4H-SiC": {"valence": 0.0, "conduction": 2.6}, "amorphous Al₂O₃": {"valence": -2.13, "conduction": 2.25}}, "G₀W₀ from HSE06, in the bulk crystal, on HSE06's scale, with no like correction to the defect's levels": {"known_error": "G₀W₀'s edges aren't shown to be better than the hybrids'. It has no vertex terms or vibrations, its gap of Si is 1.41 eV, or 26% over the 1.12 measured at room temperature, and a start from r²SCAN made seven crystals' gaps 6 to 15% narrower.", "4H-SiC": {"valence": -0.68, "conduction": 3.01}}}, "lowest held charges as the Fermi level rises through the gap of 4H-SiC": {"HSE06": ["+2", "+1", "0", "−1", "−2"], "HISS": ["+2", "+1", "0", "−2"], "TASK": ["+2", "+1", "0", "−2"], "r²SCAN": ["+2", "+1", "0", "−1", "−2"]}, "charge_transition_levels": [{"charges": "+2/+1", "eV": {"HSE06": 0.84, "HISS": 1.02, "TASK": 0.68, "r²SCAN": 0.49}, "against 4H-SiC": {"in the gap": ["HSE06", "HISS", "TASK", "r²SCAN"]}, "in_HSE06": {"both_charges_can_be_the_lowest": true, "mass_weighted_distortion_angstrom_root_u": 15.0, "note": "The two charges differ in their bonds, so the distortion and any relaxation energy include that rebonding, which may have a barrier.", "from the edges of 4H-SiC, eV": {"over_valence": 0.84, "under_conduction": 2.3}, "from the edges of amorphous Al₂O₃, eV": {"over_valence": 3.4, "under_conduction": 2.04}, "at the fixed atoms of charge +2": {"vertical_level_eV": 1.72, "relaxation_energy_eV": 0.88}, "at the fixed atoms of charge +1": {"vertical_level_eV": 0.32, "relaxation_energy_eV": 0.51}, "eV in a cell of twice the area": 0.79}}, {"charges": "+1/0", "eV": {"HSE06": 1.58, "HISS": 1.77, "TASK": 1.35, "r²SCAN": 1.19}, "against 4H-SiC": {"in the gap": ["HSE06", "HISS", "TASK", "r²SCAN"]}, "in_HSE06": {"both_charges_can_be_the_lowest": true, "mass_weighted_distortion_angstrom_root_u": 1.1, "from the edges of 4H-SiC, eV": {"over_valence": 1.58, "under_conduction": 1.56}, "from the edges of amorphous Al₂O₃, eV": {"over_valence": 4.14, "under_conduction": 1.3}, "at the fixed atoms of charge +1": {"vertical_level_eV": 2.11, "relaxation_energy_eV": 0.53}, "at the fixed atoms of charge 0": {"vertical_level_eV": 1.09, "relaxation_energy_eV": 0.49}, "eV in a cell of twice the area": 1.53}}, {"charges": "0/−1", "eV": {"HSE06": 2.62, "HISS": 3.15, "TASK": 2.29, "r²SCAN": 2.24}, "against 4H-SiC": {"in the gap": ["HSE06", "HISS", "TASK", "r²SCAN"]}, "in_HSE06": {"both_charges_can_be_the_lowest": true, "mass_weighted_distortion_angstrom_root_u": 5.3, "note": "The two charges differ in their bonds, so the distortion and any relaxation energy include that rebonding, which may have a barrier.", "from the edges of 4H-SiC, eV": {"over_valence": 2.62, "under_conduction": 0.52}, "from the edges of amorphous Al₂O₃, eV": {"over_valence": 5.18, "under_conduction": 0.26}, "at the fixed atoms of charge 0": {"vertical_level_eV": 3.15, "relaxation_energy_eV": 0.54}, "at the fixed atoms of charge −1": {"vertical_level_eV": 1.86, "relaxation_energy_eV": 0.75}, "eV in a cell of twice the area": 2.67}}, {"charges": "−1/−2", "eV": {"HSE06": 2.65, "HISS": 3.04, "TASK": 2.21, "r²SCAN": 2.29}, "against 4H-SiC": {"in the gap": ["HSE06", "HISS", "TASK", "r²SCAN"]}, "in_HSE06": {"both_charges_can_be_the_lowest": true, "mass_weighted_distortion_angstrom_root_u": 7.1, "note": "The two charges differ in their bonds, so the distortion and any relaxation energy include that rebonding, which may have a barrier.", "from the edges of 4H-SiC, eV": {"over_valence": 2.65, "under_conduction": 0.49}, "from the edges of amorphous Al₂O₃, eV": {"over_valence": 5.2, "under_conduction": 0.23}, "at the fixed atoms of charge −1": {"vertical_level_eV": 3.36, "relaxation_energy_eV": 0.71}, "at the fixed atoms of charge −2": {"vertical_level_eV": 2.07, "relaxation_energy_eV": 0.58}, "eV in a cell of twice the area": 2.56}}], "U = E(q+1) + E(q−1) − 2E(q), in eV, by q": {"+1": {"HSE06": 0.74, "HISS": 0.75, "TASK": 0.66, "r²SCAN": 0.7}, "0": {"HSE06": 1.04, "HISS": 1.39, "TASK": 0.94, "r²SCAN": 1.05}, "−1": {"HSE06": 0.03, "HISS": -0.11, "TASK": -0.08, "r²SCAN": 0.06}}, "charge_states": [{"charge": "+2", "formation_energy_eV": {"HSE06": 3.89, "HISS": 3.49, "r²SCAN": 4.46}, "in_HSE06": {"net_spin_moment_mu_B": 0, "atoms": [{"atom": "C286", "bonds_angstrom": {"C34": 1.257, "Si51": 1.885, "Si50": 1.896}, "bond_angles_degrees": [112.7, 116.8, 130.5], "iao_charge": -0.34}, {"atom": "C34", "bonds_angstrom": {"C286": 1.257, "Si48": 1.916, "Si19": 2.017}, "bond_angles_degrees": [102.6, 114.0, 143.1], "iao_charge": -0.27, "iao_charge_in_the_clean_stack": -1.06}, {"atom": "Si50", "bonds_angstrom": {"C65": 1.837, "C38": 1.846, "C33": 1.847, "C286": 1.896}, "bond_angles_degrees": [96.9, 98.8, 112.0, 113.0, 113.2, 120.3], "iao_charge": 1.11, "iao_charge_in_the_clean_stack": 1.05}, {"atom": "Si51", "bonds_angstrom": {"C39": 1.84, "C66": 1.84, "C35": 1.851, "C286": 1.885}, "bond_angles_degrees": [97.5, 97.8, 111.4, 113.8, 115.5, 117.7], "iao_charge": 1.11, "iao_charge_in_the_clean_stack": 1.05}], "new_bonds_angstrom": {"Si19–O170": 1.93, "C34–C286": 1.26, "Si50–C286": 1.9, "Si51–C286": 1.88}, "broken_bonds_angstrom": {"C34–Si50": 2.65, "C34–Si51": 2.7}, "largest_move_of_a_host_atom_angstrom": {"within 5 Å": 0.74, "beyond": 0.22}, "localised_orbitals": [{"eV": 1.6, "spin": "both", "filling": 0.0, "share_on_the_near_atoms": 0.8, "largest_shares": {"C34": 0.41, "C286": 0.13}}, {"eV": 1.7, "spin": "both", "filling": 0.0, "share_on_the_near_atoms": 0.79, "largest_shares": {"C286": 0.35, "C34": 0.17}}], "included_correction_for_periodic_images_eV": 0.38, "near_atoms_angstrom": {"C69": [-0.51, -0.11, 0.48], "Si54": [-0.49, -0.11, -1.42], "Si87": [1.19, 0.38, 1.13], "Si83": [-0.91, -1.83, 1.16], "Si84": [-1.76, 1.13, 1.16], "C42": [1.2, 0.38, -2.09], "C73": [2.47, -0.85, 0.5], "C74": [1.62, 2.1, 0.48], "Si58": [2.42, -0.85, -1.39], "C39": [-1.76, 1.18, -2.02], "C38": [-0.91, -1.84, -2.09], "Si59": [1.63, 2.1, -1.42], "C68": [0.34, -3.07, 0.49], "C70": [-1.35, 2.85, 0.5], "C102": [1.19, 0.38, 3.01], "Si53": [0.36, -3.09, -1.4], "C65": [-2.62, -2.34, 0.56], "C66": [-3.49, 0.66, 0.56], "Si50": [-2.45, -2.44, -1.26], "Si51": [-3.41, 0.86, -1.27], "C286": [-3.54, -0.96, -1.73], "C34": [-4.47, -1.28, -2.52], "C33": [-3.08, -4.02, -1.97], "C35": [-4.77, 1.86, -2.02], "Si48": [5.19, -1.68, -1.31], "Si19": [-4.02, -1.03, -4.47]}}, "change of HSE06's formation energy in a cell of twice the area, eV": 0.03, "higher_forms_without_the_electronic_search": {"HSE06": [{"eV_higher": 0.04, "net_spin_moment_mu_B": 0, "new_bonds_angstrom": {"Si54–C286": 1.87, "C69–C286": 1.25, "Si87–C286": 1.97}, "broken_bonds_angstrom": {"Si54–C69": 2.79, "C69–Si87": 2.51}}], "r²SCAN": [{"eV_higher": 0.05, "net_spin_moment_mu_B": 0, "new_bonds_angstrom": {"Si54–C286": 1.87, "C69–C286": 1.26, "Si87–C286": 1.95}, "broken_bonds_angstrom": {"Si54–C69": 2.77, "C69–Si87": 2.53}}, {"eV_higher": 0.09, "net_spin_moment_mu_B": 0, "new_bonds_angstrom": {"Si54–C286": 1.88, "C69–C286": 1.26, "Si83–C286": 1.94}, "broken_bonds_angstrom": {"Si54–C69": 2.76, "C69–Si83": 2.55}}, {"eV_higher": 1.83, "net_spin_moment_mu_B": 0, "new_bonds_angstrom": {"Si50–C286": 2.09, "Si54–C286": 2.22, "C65–C286": 1.52, "C69–C286": 1.52, "Si83–C286": 2.05}}]}}, {"charge": "+1", "formation_energy_eV": {"HSE06": 4.73, "HISS": 4.51, "r²SCAN": 4.96}, "in_HSE06": {"net_spin_moment_mu_B": 1, "atoms": [{"atom": "C286", "bonds_angstrom": {"C69": 1.304, "Si54": 1.792, "Si87": 1.908}, "bond_angles_degrees": [98.4, 124.5, 137.1], "iao_charge": -0.54}, {"atom": "Si54", "bonds_angstrom": {"C286": 1.792, "C42": 1.855, "C38": 1.876, "C39": 1.882}, "bond_angles_degrees": [94.2, 105.2, 106.6, 111.2, 118.0, 118.5], "iao_charge": 1.08, "iao_charge_in_the_clean_stack": 1.04}, {"atom": "C69", "bonds_angstrom": {"C286": 1.304, "Si84": 1.838, "Si83": 1.839}, "bond_angles_degrees": [110.9, 112.8, 135.4], "iao_charge": -0.36, "iao_charge_in_the_clean_stack": -1.06}, {"atom": "Si87", "bonds_angstrom": {"C73": 1.838, "C74": 1.846, "C102": 1.876, "C286": 1.908}, "bond_angles_degrees": [95.9, 96.1, 113.7, 114.2, 115.9, 118.8], "iao_charge": 1.11, "iao_charge_in_the_clean_stack": 1.06}], "new_bonds_angstrom": {"Si54–C286": 1.79, "C69–C286": 1.3, "Si87–C286": 1.91}, "broken_bonds_angstrom": {"Si54–C69": 2.75, "C69–Si87": 2.46}, "largest_move_of_a_host_atom_angstrom": {"within 5 Å": 0.64, "beyond": 0.12}, "hirshfeld_spins": {"C286": 0.45, "C69": 0.09}, "hyperfine_couplings_MHz": [{"atom": "C286", "isotope": "C-13", "isotropic": 48.1, "principal_values": [-12.5, -8.0, 164.7]}, {"atom": "Si84", "isotope": "Si-29", "isotropic": -91.0, "principal_values": [-111.5, -81.0, -80.4]}, {"atom": "Si83", "isotope": "Si-29", "isotropic": -88.8, "principal_values": [-108.2, -79.4, -78.8]}, {"atom": "C69", "isotope": "C-13", "isotropic": -22.3, "principal_values": [-37.0, -26.9, -3.0]}], "localised_orbitals": [{"eV": 0.44, "spin": "up", "filling": 1.0, "share_on_the_near_atoms": 0.78, "largest_shares": {"C286": 0.4, "C69": 0.12}}, {"eV": 2.0, "spin": "up", "filling": 0.0, "share_on_the_near_atoms": 0.77, "largest_shares": {"C69": 0.41, "C286": 0.13}}, {"eV": 2.07, "spin": "down", "filling": 0.0, "share_on_the_near_atoms": 0.77, "largest_shares": {"C69": 0.39, "C286": 0.13, "Si87": 0.06}}, {"eV": 2.53, "spin": "down", "filling": 0.0, "share_on_the_near_atoms": 0.76, "largest_shares": {"C286": 0.39, "C69": 0.07}}], "included_correction_for_periodic_images_eV": 0.1, "near_atoms_angstrom": {"C286": [-0.09, -0.02, -0.03], "C69": [-0.98, -0.26, 0.89], "Si87": [1.38, 0.42, 1.1], "Si54": [-0.41, -0.1, -1.79], "Si83": [-1.05, -2.05, 1.28], "C42": [1.32, 0.39, -2.27], "Si84": [-2.01, 1.21, 1.27], "C73": [2.51, -0.88, 0.46], "C74": [1.64, 2.12, 0.44], "C39": [-1.8, 1.13, -2.09], "C38": [-0.95, -1.85, -2.16], "Si58": [2.49, -0.87, -1.45], "Si59": [1.64, 2.09, -1.49], "C68": [0.3, -3.07, 0.49], "C70": [-1.39, 2.8, 0.5], "C102": [1.14, 0.35, 2.96], "Si53": [0.31, -3.07, -1.43]}}, "change of HSE06's formation energy in a cell of twice the area, eV": -0.02, "higher_forms_without_the_electronic_search": {"r²SCAN": [{"eV_higher": 0.04, "net_spin_moment_mu_B": 1, "new_bonds_angstrom": {"Si54–C286": 1.8, "C69–C286": 1.31, "Si83–C286": 1.89}, "broken_bonds_angstrom": {"Si54–C69": 2.73, "C69–Si83": 2.49}}, {"eV_higher": 0.1, "net_spin_moment_mu_B": 1, "new_bonds_angstrom": {"C34–C286": 1.32, "Si50–C286": 1.83, "Si51–C286": 1.83}, "broken_bonds_angstrom": {"C34–Si50": 2.6, "C34–Si51": 2.67}}, {"eV_higher": 0.23, "net_spin_moment_mu_B": 1, "new_bonds_angstrom": {"C69–C286": 1.3, "Si83–C286": 1.99, "Si84–C286": 1.92, "Si87–C286": 1.88}, "broken_bonds_angstrom": {"C69–Si83": 2.29, "C69–Si84": 2.39, "C69–Si87": 2.69}}, {"eV_higher": 1.95, "net_spin_moment_mu_B": 1, "new_bonds_angstrom": {"Si50–C286": 1.95, "Si54–C286": 2.16, "C65–C286": 1.57, "C69–C286": 1.59, "Si83–C286": 1.94}}]}}, {"charge": "0", "formation_energy_eV": {"HSE06": 6.31, "HISS": 6.28, "r²SCAN": 6.15}, "in_HSE06": {"net_spin_moment_mu_B": 2, "atoms": [{"atom": "C286", "bonds_angstrom": {"C69": 1.363, "Si54": 1.775, "Si87": 1.799}, "bond_angles_degrees": [105.9, 114.8, 139.3], "iao_charge": -0.61}, {"atom": "C69", "bonds_angstrom": {"C286": 1.363, "Si84": 1.782, "Si83": 1.786}, "bond_angles_degrees": [110.8, 113.0, 136.2], "iao_charge": -0.64, "iao_charge_in_the_clean_stack": -1.06}, {"atom": "Si54", "bonds_angstrom": {"C286": 1.775, "C42": 1.873, "C38": 1.889, "C39": 1.898}, "bond_angles_degrees": [93.6, 107.7, 109.5, 109.8, 117.2, 117.3], "iao_charge": 1.06, "iao_charge_in_the_clean_stack": 1.04}, {"atom": "Si87", "bonds_angstrom": {"C286": 1.799, "C73": 1.851, "C74": 1.857, "C102": 1.901}, "bond_angles_degrees": [97.5, 98.0, 112.0, 112.6, 116.9, 118.6], "iao_charge": 1.1, "iao_charge_in_the_clean_stack": 1.06}], "new_bonds_angstrom": {"Si54–C286": 1.78, "C69–C286": 1.36, "Si87–C286": 1.8}, "broken_bonds_angstrom": {"Si54–C69": 2.65, "C69–Si87": 2.54}, "largest_move_of_a_host_atom_angstrom": {"within 5 Å": 0.65, "beyond": 0.14}, "hirshfeld_spins": {"C286": 0.54, "C69": 0.54, "Si54": 0.12, "Si84": 0.1}, "hyperfine_couplings_MHz": [{"atom": "C69", "isotope": "C-13", "isotropic": 16.6, "principal_values": [-16.3, -4.1, 70.0]}, {"atom": "C286", "isotope": "C-13", "isotropic": 13.4, "principal_values": [-18.7, -4.2, 63.1]}, {"atom": "Si54", "isotope": "Si-29", "isotropic": -47.1, "principal_values": [-54.9, -44.1, -42.3]}, {"atom": "Si87", "isotope": "Si-29", "isotropic": -41.2, "principal_values": [-49.5, -37.2, -36.8]}], "localised_orbitals": [{"eV": 1.0, "spin": "up", "filling": 1.0, "share_on_the_near_atoms": 0.8, "largest_shares": {"C286": 0.41, "C69": 0.11}}, {"eV": 1.23, "spin": "up", "filling": 1.0, "share_on_the_near_atoms": 0.76, "largest_shares": {"C69": 0.42, "C286": 0.12}}, {"eV": 3.11, "spin": "down", "filling": 0.0, "share_on_the_near_atoms": 0.72, "largest_shares": {"C286": 0.35, "C69": 0.06, "Si54": 0.06}}], "included_correction_for_periodic_images_eV": 0.0, "near_atoms_angstrom": {"C286": [0.0, 0.0, 0.0], "C69": [-1.04, -0.27, 0.84], "Si54": [-0.39, -0.1, -1.73], "Si87": [1.39, 0.42, 1.06], "Si83": [-1.08, -2.01, 1.25], "Si84": [-2.0, 1.17, 1.25], "C42": [1.33, 0.4, -2.27], "C73": [2.56, -0.88, 0.47], "C74": [1.67, 2.15, 0.44], "C39": [-1.8, 1.12, -2.08], "C38": [-0.95, -1.86, -2.15], "Si58": [2.49, -0.86, -1.44], "Si59": [1.65, 2.09, -1.48], "C68": [0.29, -3.06, 0.5], "C70": [-1.39, 2.79, 0.51], "C102": [1.15, 0.36, 2.95], "Si53": [0.31, -3.06, -1.42]}}, "change of HSE06's formation energy in a cell of twice the area, eV": -0.07, "higher_forms_without_the_electronic_search": {"r²SCAN": [{"eV_higher": 0.21, "net_spin_moment_mu_B": 2, "new_bonds_angstrom": {"Si54–C286": 1.71, "C69–C286": 1.35, "Si83–C286": 2.0}, "broken_bonds_angstrom": {"Si54–C69": 2.93}}, {"eV_higher": 0.35, "net_spin_moment_mu_B": 0, "new_bonds_angstrom": {"C69–C286": 1.37, "Si83–C286": 1.9, "Si84–C286": 1.88, "Si87–C286": 1.88}, "broken_bonds_angstrom": {"C69–Si83": 2.3, "C69–Si84": 2.35, "C69–Si87": 2.87}}, {"eV_higher": 0.41, "net_spin_moment_mu_B": 0, "new_bonds_angstrom": {"Si54–C286": 1.76, "C69–C286": 1.35, "Si87–C286": 1.81}, "broken_bonds_angstrom": {"Si54–C69": 2.67, "C69–Si87": 2.49}}, {"eV_higher": 0.47, "net_spin_moment_mu_B": 0, "new_bonds_angstrom": {"Si54–C286": 1.76, "C69–C286": 1.35, "Si83–C286": 1.8}, "broken_bonds_angstrom": {"Si54–C69": 2.65, "C69–Si83": 2.51}}]}}, {"charge": "−1", "formation_energy_eV": {"HSE06": 8.92, "HISS": 9.43, "r²SCAN": 8.38}, "in_HSE06": {"net_spin_moment_mu_B": 1, "atoms": [{"atom": "C286", "bonds_angstrom": {"C69": 1.415, "Si84": 1.794, "Si87": 1.8, "Si83": 1.891}, "bond_angles_degrees": [66.1, 108.5, 109.7, 117.0, 117.1, 122.5], "iao_charge": -0.87}, {"atom": "C69", "bonds_angstrom": {"C286": 1.415, "Si54": 1.709, "Si83": 1.847}, "bond_angles_degrees": [69.4, 137.1, 153.5], "iao_charge": -0.72, "iao_charge_in_the_clean_stack": -1.06}, {"atom": "Si84", "bonds_angstrom": {"C286": 1.794, "C99": 1.87, "C70": 1.886, "C66": 1.9}, "bond_angles_degrees": [97.3, 107.3, 110.6, 112.8, 113.3, 115.5], "iao_charge": 1.09, "iao_charge_in_the_clean_stack": 1.06}, {"atom": "Si87", "bonds_angstrom": {"C286": 1.8, "C102": 1.866, "C74": 1.884, "C73": 1.897}, "bond_angles_degrees": [96.8, 106.8, 110.9, 112.6, 113.6, 116.1], "iao_charge": 1.09, "iao_charge_in_the_clean_stack": 1.06}], "new_bonds_angstrom": {"C69–C286": 1.42, "Si83–C286": 1.89, "Si84–C286": 1.79, "Si87–C286": 1.8}, "broken_bonds_angstrom": {"C69–Si84": 2.63, "C69–Si87": 2.62}, "largest_move_of_a_host_atom_angstrom": {"within 5 Å": 0.87, "beyond": 0.17}, "hirshfeld_spins": {"C69": 0.43, "Si54": 0.08, "C286": 0.08}, "hyperfine_couplings_MHz": [{"atom": "C69", "isotope": "C-13", "isotropic": 37.0, "principal_values": [-17.0, -14.6, 142.6]}, {"atom": "Si84", "isotope": "Si-29", "isotropic": -97.4, "principal_values": [-111.7, -90.6, -90.0]}, {"atom": "Si87", "isotope": "Si-29", "isotropic": -81.3, "principal_values": [-93.6, -75.3, -74.9]}, {"atom": "Si54", "isotope": "Si-29", "isotropic": 30.7, "principal_values": [27.8, 30.2, 34.0]}], "localised_orbitals": [{"eV": 1.53, "spin": "up", "filling": 1.0, "share_on_the_near_atoms": 0.73, "largest_shares": {"C69": 0.41, "C286": 0.1}}, {"eV": 1.8, "spin": "up", "filling": 1.0, "share_on_the_near_atoms": 0.79, "largest_shares": {"C69": 0.25, "C286": 0.21, "Si83": 0.08, "C98": 0.08}}, {"eV": 1.96, "spin": "down", "filling": 1.0, "share_on_the_near_atoms": 0.78, "largest_shares": {"C69": 0.26, "C286": 0.19, "Si83": 0.08, "C98": 0.07}}, {"eV": 3.41, "spin": "down", "filling": 0.0, "share_on_the_near_atoms": 0.51, "largest_shares": {"C69": 0.3, "Si54": 0.05}}], "included_correction_for_periodic_images_eV": 0.1, "near_atoms_angstrom": {"C69": [-0.65, -0.64, -0.24], "C286": [-0.5, -0.01, 1.02], "Si87": [1.23, 0.42, 1.25], "Si54": [-0.51, -0.19, -1.88], "Si83": [-0.96, -1.84, 1.12], "Si84": [-1.83, 1.17, 1.26], "C42": [1.26, 0.37, -2.24], "C73": [2.43, -0.85, 0.5], "C74": [1.63, 2.08, 0.46], "Si58": [2.43, -0.87, -1.41], "Si59": [1.62, 2.06, -1.46], "C39": [-1.83, 1.15, -2.17], "C68": [0.32, -3.11, 0.49], "C70": [-1.38, 2.83, 0.48], "C38": [-0.99, -1.95, -2.35], "C102": [1.22, 0.38, 3.12], "Si53": [0.29, -3.06, -1.44], "C66": [-3.48, 0.61, 0.51], "C99": [-1.84, 1.14, 3.13]}}, "change of HSE06's formation energy in a cell of twice the area, eV": -0.02, "higher_forms_without_the_electronic_search": {"HSE06": [{"eV_higher": 0.06, "net_spin_moment_mu_B": 1, "new_bonds_angstrom": {"C38–C69": 1.42, "Si50–C69": 2.06, "Si54–C286": 1.89, "Si83–C286": 1.93, "Si84–C286": 1.81, "Si87–C286": 1.81}, "broken_bonds_angstrom": {"C38–Si54": 2.85, "C69–Si84": 3.68, "C69–Si87": 3.72}}, {"eV_higher": 0.17, "net_spin_moment_mu_B": 1, "new_bonds_angstrom": {"Si54–C286": 1.71, "C69–C286": 1.4, "Si87–C286": 1.76}, "broken_bonds_angstrom": {"Si54–C69": 2.66, "C69–Si87": 2.46}}], "r²SCAN": [{"eV_higher": 0.13, "net_spin_moment_mu_B": 1, "new_bonds_angstrom": {"C38–C69": 1.43, "Si50–C69": 1.99, "Si54–C286": 1.89, "Si83–C286": 1.93, "Si84–C286": 1.82, "Si87–C286": 1.81}, "broken_bonds_angstrom": {"C38–Si54": 2.85, "C69–Si84": 3.68, "C69–Si87": 3.76}}, {"eV_higher": 0.16, "net_spin_moment_mu_B": 1, "new_bonds_angstrom": {"C69–C286": 1.4, "Si83–C286": 1.77, "Si84–C286": 1.77}, "broken_bonds_angstrom": {"C69–Si83": 2.62, "C69–Si84": 2.65}}, {"eV_higher": 0.19, "net_spin_moment_mu_B": 1, "new_bonds_angstrom": {"Si54–C286": 1.72, "C69–C286": 1.4, "Si84–C286": 1.76}, "broken_bonds_angstrom": {"Si54–C69": 2.62, "C69–Si84": 2.52}}]}}, {"charge": "−2", "formation_energy_eV": {"HSE06": 11.57, "HISS": 12.48, "r²SCAN": 10.68}, "in_HSE06": {"net_spin_moment_mu_B": 0, "atoms": [{"atom": "C286", "bonds_angstrom": {"Si87": 1.812, "Si84": 1.814, "Si54": 1.896, "Si83": 1.929}, "bond_angles_degrees": [97.3, 106.6, 107.3, 112.6, 112.8, 117.7], "iao_charge": -1.07}, {"atom": "C38", "bonds_angstrom": {"C69": 1.498, "Si23": 1.775, "Si53": 1.859, "Si50": 1.863}, "bond_angles_degrees": [70.5, 72.8, 107.7, 124.5, 127.1, 129.3], "iao_charge": -0.94, "iao_charge_in_the_clean_stack": -1.04}, {"atom": "Si54", "bonds_angstrom": {"C69": 1.712, "C39": 1.882, "C42": 1.894, "C286": 1.896}, "bond_angles_degrees": [85.9, 110.2, 111.6, 113.9, 114.7, 117.1], "iao_charge": 1.04, "iao_charge_in_the_clean_stack": 1.04}, {"atom": "C69", "bonds_angstrom": {"C38": 1.498, "Si54": 1.712, "Si50": 1.963, "Si53": 2.013, "Si83": 2.029}, "iao_charge": -0.98, "iao_charge_in_the_clean_stack": -1.06}, {"atom": "Si84", "bonds_angstrom": {"C286": 1.814, "C70": 1.884, "C99": 1.884, "C66": 1.895}, "bond_angles_degrees": [105.7, 108.3, 109.7, 109.8, 111.3, 112.0], "iao_charge": 1.07, "iao_charge_in_the_clean_stack": 1.06}, {"atom": "Si87", "bonds_angstrom": {"C286": 1.812, "C102": 1.876, "C74": 1.883, "C73": 1.889}, "bond_angles_degrees": [105.6, 108.0, 109.1, 110.2, 111.5, 112.4], "iao_charge": 1.07, "iao_charge_in_the_clean_stack": 1.06}], "new_bonds_angstrom": {"C38–C69": 1.5, "Si50–C69": 1.96, "Si53–C69": 2.01, "Si54–C286": 1.9, "Si83–C286": 1.93, "Si84–C286": 1.81, "Si87–C286": 1.81}, "broken_bonds_angstrom": {"C38–Si54": 2.87, "C69–Si84": 3.71, "C69–Si87": 3.73}, "largest_move_of_a_host_atom_angstrom": {"within 5 Å": 2.23, "beyond": 0.18}, "localised_orbitals": [{"eV": 1.8, "spin": "both", "filling": 1.0, "share_on_the_near_atoms": 0.41, "largest_shares": {"C38": 0.23, "C69": 0.2, "Si54": 0.07, "C33": 0.05}}, {"eV": 2.19, "spin": "both", "filling": 1.0, "share_on_the_near_atoms": 0.43, "largest_shares": {"C69": 0.27, "C38": 0.18, "Si50": 0.05, "Si53": 0.05}}], "included_correction_for_periodic_images_eV": 0.37, "near_atoms_angstrom": {"C286": [-0.48, 0.07, 0.6], "Si54": [-0.44, 0.17, -1.3], "Si87": [1.21, 0.41, 1.17], "C69": [-0.89, -1.48, -1.27], "Si83": [-0.94, -1.8, 0.73], "Si84": [-1.8, 1.16, 1.17], "C42": [1.25, 0.42, -2.11], "C73": [2.44, -0.86, 0.5], "C74": [1.64, 2.11, 0.48], "Si58": [2.42, -0.87, -1.39], "C39": [-1.81, 1.21, -2.05], "Si59": [1.66, 2.11, -1.43], "C68": [0.35, -3.16, 0.47], "C70": [-1.38, 2.87, 0.5], "C102": [1.2, 0.38, 3.05], "Si53": [0.27, -3.11, -1.46], "C66": [-3.49, 0.61, 0.51], "C38": [-1.1, -2.36, -2.47], "C99": [-1.82, 1.13, 3.06], "Si50": [-2.64, -2.36, -1.42], "Si23": [-0.97, -1.97, -4.19]}}, "change of HSE06's formation energy in a cell of twice the area, eV": -0.1, "higher_forms_without_the_electronic_search": {"r²SCAN": [{"eV_higher": 0.33, "net_spin_moment_mu_B": 0, "new_bonds_angstrom": {"C69–C286": 1.46, "Si83–C286": 1.87, "Si84–C286": 1.78, "Si87–C286": 1.79}, "broken_bonds_angstrom": {"C69–Si84": 2.64, "C69–Si87": 2.69}}, {"eV_higher": 0.61, "net_spin_moment_mu_B": 0, "new_bonds_angstrom": {"Si54–C286": 1.89, "C69–C286": 1.51, "Si83–C286": 1.88, "Si84–C286": 1.73}, "broken_bonds_angstrom": {"C69–Si84": 2.89}}, {"eV_higher": 0.73, "net_spin_moment_mu_B": 0, "new_bonds_angstrom": {"C69–C286": 1.44, "Si83–C286": 1.76, "Si87–C286": 1.76}, "broken_bonds_angstrom": {"C69–Si83": 2.56, "C69–Si87": 2.56}}]}}], "to_add_to_HSE06's_formation_energies_eV": {"with C from 4H-SiC that is in equilibrium with the element Si": 0.55}, "agreement_of_the_functionals": {"formation_energies_of_one_sign": "5 of 5"}, "run_times": ["r²SCAN relaxation in our DFT code, 59 runs (285 to 286 atoms): 49 to 700 s each on 16 vCPUs (AMD EPYC, AMD EPYC 9755, Intel Xeon, Intel Xeon 6975P-C, Intel Xeon Platinum 8488C).", "search of the defect's forms with the learned potential PET-MAD, 2 runs (286 atoms): 997 to 1,150 s each on 16 vCPUs (AMD EPYC).", "r²SCAN single point with a search for lower states in our DFT code, 6 runs (285 to 286 atoms): 80 to 528 s each on 16 vCPUs (AMD EPYC, Intel Xeon, Intel Xeon 6975P-C).", "r²SCAN rough single points on the proposed forms in our DFT code, 8 runs (286 atoms): 74 to 161 s each on 16 vCPUs (AMD EPYC, Intel Xeon).", "relaxations with a learned potential, and not DFT, 10 runs (286 atoms): 6 to 17 s each on one shared H100.", "HSE06 relaxation in our DFT code, 8 runs (285 to 286 atoms): 221 to 1,291 s each on 16 vCPUs (AMD EPYC, Intel Xeon).", "HSE06 single point with a search for lower states in our DFT code (285 atoms): 33 s on one H200.", "HSE06 relaxation in our DFT code, 7 runs (286 to 571 atoms): 23 to 65 s each on one H100.", "HSE06 single point with a search for lower states in our DFT code, 13 runs (286 atoms): 31 to 104 s each on one H100.", "HISS single point with a search for lower states in our DFT code, 5 runs (286 atoms): 54 to 82 s each on one H100.", "HISS single point with a search for lower states in our DFT code (285 atoms): 75 s on one H200.", "TASK single point with a search for lower states in our DFT code, 5 runs (286 atoms): 13 to 32 s each on one H100.", "TASK single point with a search for lower states in our DFT code (285 atoms): 85 s on 16 vCPUs (AMD EPYC).", "r²SCAN relaxation in our DFT code (285 atoms): 13 s on one H100."]}